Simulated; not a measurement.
{"formula": "La2Ni6AlSi", "space_group": "C2/m", "property": "Bader charges", "method": {"name": "r²SCAN, with Bader's analysis of the density", "program": "our DFT code", "known_error": "In our tests on over 100 crystals, our DFT code's and VASP's mean charges of an element differed by 0.01 e in the median, and by about 0.3 e at most, in perchlorates, where our DFT code's match a calculation with all the electrons."}, "notes": ["Sites are numbered by element in the order of the structure's list, and are given only where an element's atoms differ by 0.05 e or more.", "A Bader charge is not an oxidation state: in a salt it's usually smaller, and in an alloy it also counts how the atoms share the space.", "Our own script averages the atoms' charges, and gives any maximum of the density on a bond between two like atoms of a non-metal or metalloid to those atoms.", "Electrons between the atoms, as in an electride, count as an atom's unless the density has a maximum there."], "structure": {"cell": {"a": 11.235, "b": 5.008, "c": 7.85, "beta": 131.15}, "sites": [["La", "4i", 0.245, 0, 0.7966], ["Ni", "4i", 0.2502, 0, 0.4031], ["Ni", "8j", 0.0274, 0.251, 0.2837], ["Al", "2a", 0, 0, 0], ["Si", "2d", 0, 0.5, 0.5]], "relaxed_in": "r²SCAN", "starting_structure": "a calculated one from the Alexandria database"}, "values": {"mean_charges_e": {"La": 1.51, "Ni": -0.75, "Al": 1.49, "Si": 0.0}, "charges_of_unlike_sites_e": {"Ni1": -0.59, "Ni2": -0.83}, "mean_basin_volumes_Å3": {"La": 21.7, "Ni": 16.3, "Al": 9.4, "Si": 15.6}}, "ground_state": {"method": "r²SCAN", "program": "our DFT code", "energy_above_hull_meV_per_atom": 85, "magnetic_order": "none"}, "run_times": {"this_property": ["Our DFT code, r²SCAN single point with Bader charges (10 atoms, 560 k-points): 24 s on 16 vCPUs (Intel Xeon)."]}}